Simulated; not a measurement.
{"series": "Crystals in Fm-3m with 2 Ag, 1 Li and 1 X in the primitive cell: Hall coefficients", "what_changes": "the element X, and at times its site or the structure's type", "about": "These values are gathered from the members' own records, and the series may have further members that aren't given here. A pair of members is compared in the methods that have both. The methods disagree on it if two put it in opposite orders, each by more than any stated margin, and it's otherwise too close to tell if one is within that margin. Signs are counted likewise. A percentage is null where the mean size is within the margin. Agreement between methods doesn't show that they're right.", "quantities": [{"quantity": "the mean weak-field Hall coefficient at 295 K, for equal mean free paths, in 1e-10 m³/C", "methods_and_checks": ["Plane-wave PAW DFT, on perfect crystals at zero pressure, some of which may really be disordered, or stable only at another pressure or temperature. The main method is r²SCAN. Every method takes the main one's 0 K lattice. The transport is semiclassical, and the scattering isn't calculated: all states are assumed to have equal paths. The mean is a third of the Hall tensor's trace, and is negative for electrons. Our Hall coefficients missed their lab check, which was fixed beforehand for equal paths. In 15 nonmagnetic compounds at room temperature, two of them silicides and none an aluminide, the main method's differed from the measured ones by a median 59%, with one sign wrong, and 5 of 14 elements' signs were wrong too. For equal times the compounds' differed by 57%, with no sign wrong. With the phonons' own scattering they differed by 39%, with no sign wrong, in the 14 that gave a value. Most of the measurements are of films or were read off figures, and three doubtful ones were left out. Other studies of three of our worst misses, which we looked for only afterwards, differ from those used by up to tenfold and lie nearer to ours, so these figures may overstate our errors up to twofold."], "members": [{"member": "LiAg2Al (Fm-3m)", "note": "In HSE06 the program warned of a possible lower state, with a gap or unpaired spins, though true metals can get that warning too. None was searched for.", "r²SCAN": 0.605, "PBEsol": 0.596, "LAK": 0.618, "HSE06": 0.606, "r²SCAN with spin–orbit coupling": 0.592}, {"member": "LiAg2Ge (Fm-3m)", "r²SCAN": 2.08, "PBEsol": 2.11, "LAK": 2.07, "HSE06": 2.06, "r²SCAN with spin–orbit coupling": 2.09}, {"member": "LiAg2In (Fm-3m)", "note": "In HSE06 the program warned of a possible lower state, with a gap or unpaired spins, though true metals can get that warning too. None was searched for.", "r²SCAN": 0.642, "PBEsol": 0.638, "LAK": 0.66, "HSE06": 0.648, "r²SCAN with spin–orbit coupling": 0.648}], "agreement": {"margin": 0.05, "all methods": {"on_each_member's_sign": {"agree": 3, "disagree": 0}, "on_each_pair's_order": {"agree": 2, "disagree": 0, "too_close_to_tell": 1}}, "PBEsol against r²SCAN": {"on_each_member's_sign": {"agree": 3, "disagree": 0}, "on_each_pair's_order": {"agree": 2, "disagree": 0, "too_close_to_tell": 1}, "mean_difference": 0.00567, "mean_absolute_difference_as_percent_of_the_mean_size": 1.3, "mean_absolute_difference_in_changes_between_members_as_percent_of_their_mean_size": 2.6}, "LAK against r²SCAN": {"on_each_member's_sign": {"agree": 3, "disagree": 0}, "on_each_pair's_order": {"agree": 2, "disagree": 0, "too_close_to_tell": 1}, "mean_difference": 0.007, "mean_absolute_difference_as_percent_of_the_mean_size": 1.2, "mean_absolute_difference_in_changes_between_members_as_percent_of_their_mean_size": 1.9}, "HSE06 against r²SCAN": {"on_each_member's_sign": {"agree": 3, "disagree": 0}, "on_each_pair's_order": {"agree": 2, "disagree": 0, "too_close_to_tell": 1}, "mean_difference": -0.00433, "mean_absolute_difference_as_percent_of_the_mean_size": 0.8, "mean_absolute_difference_in_changes_between_members_as_percent_of_their_mean_size": 1.8}, "r²SCAN with spin–orbit coupling against r²SCAN": {"on_each_member's_sign": {"agree": 3, "disagree": 0}, "on_each_pair's_order": {"agree": 2, "disagree": 0, "too_close_to_tell": 1}, "mean_difference": 0.001, "mean_absolute_difference_as_percent_of_the_mean_size": 0.9, "mean_absolute_difference_in_changes_between_members_as_percent_of_their_mean_size": 1.6}}}, {"quantity": "the mean weak-field Hall coefficient at 295 K, for equal relaxation times, in 1e-10 m³/C", "methods_and_checks": ["Plane-wave PAW DFT, on perfect crystals at zero pressure, some of which may really be disordered, or stable only at another pressure or temperature. The main method is r²SCAN. Every method takes the main one's 0 K lattice. The transport is semiclassical, and the scattering isn't calculated: all states are assumed to have equal times. The mean is a third of the Hall tensor's trace, and is negative for electrons. Our Hall coefficients missed their lab check, which was fixed beforehand for equal paths. In 15 nonmagnetic compounds at room temperature, two of them silicides and none an aluminide, the main method's differed from the measured ones by a median 59%, with one sign wrong, and 5 of 14 elements' signs were wrong too. For equal times the compounds' differed by 57%, with no sign wrong. With the phonons' own scattering they differed by 39%, with no sign wrong, in the 14 that gave a value. Most of the measurements are of films or were read off figures, and three doubtful ones were left out. Other studies of three of our worst misses, which we looked for only afterwards, differ from those used by up to tenfold and lie nearer to ours, so these figures may overstate our errors up to twofold."], "members": [{"member": "LiAg2Al (Fm-3m)", "note": "In HSE06 the program warned of a possible lower state, with a gap or unpaired spins, though true metals can get that warning too. None was searched for.", "r²SCAN": 0.456, "PBEsol": 0.466, "LAK": 0.452, "HSE06": 0.442, "r²SCAN with spin–orbit coupling": 0.436}, {"member": "LiAg2Ge (Fm-3m)", "r²SCAN": 1.92, "PBEsol": 1.72, "LAK": 2.03, "HSE06": 1.97, "r²SCAN with spin–orbit coupling": 1.94}, {"member": "LiAg2In (Fm-3m)", "note": "In HSE06 the program warned of a possible lower state, with a gap or unpaired spins, though true metals can get that warning too. None was searched for.", "r²SCAN": 0.654, "PBEsol": 0.677, "LAK": 0.591, "HSE06": 0.623, "r²SCAN with spin–orbit coupling": 0.634}], "agreement": {"margin": 0.05, "all methods": {"on_each_member's_sign": {"agree": 3, "disagree": 0}, "on_each_pair's_order": {"agree": 3, "disagree": 0}}, "PBEsol against r²SCAN": {"on_each_member's_sign": {"agree": 3, "disagree": 0}, "on_each_pair's_order": {"agree": 3, "disagree": 0}, "mean_difference": -0.0557, "mean_absolute_difference_as_percent_of_the_mean_size": 7.7, "mean_absolute_difference_in_changes_between_members_as_percent_of_their_mean_size": 15.2}, "LAK against r²SCAN": {"on_each_member's_sign": {"agree": 3, "disagree": 0}, "on_each_pair's_order": {"agree": 3, "disagree": 0}, "mean_difference": 0.0143, "mean_absolute_difference_as_percent_of_the_mean_size": 5.8, "mean_absolute_difference_in_changes_between_members_as_percent_of_their_mean_size": 11.8}, "HSE06 against r²SCAN": {"on_each_member's_sign": {"agree": 3, "disagree": 0}, "on_each_pair's_order": {"agree": 3, "disagree": 0}, "mean_difference": 0.00167, "mean_absolute_difference_as_percent_of_the_mean_size": 3.1, "mean_absolute_difference_in_changes_between_members_as_percent_of_their_mean_size": 5.5}, "r²SCAN with spin–orbit coupling against r²SCAN": {"on_each_member's_sign": {"agree": 3, "disagree": 0}, "on_each_pair's_order": {"agree": 3, "disagree": 0}, "mean_difference": -0.00667, "mean_absolute_difference_as_percent_of_the_mean_size": 2.0, "mean_absolute_difference_in_changes_between_members_as_percent_of_their_mean_size": 2.7}}}, {"quantity": "the mean weak-field Hall coefficient at 295 K, for the phonons' own scattering, in 1e-10 m³/C", "methods_and_checks": ["Plane-wave PAW DFT, on perfect crystals at zero pressure, some of which may really be disordered, or stable only at another pressure or temperature. The main method is r²SCAN. The linearised Boltzmann equation was solved at 295 K, at each functional's own 0 K lattice and without spin–orbit coupling, with harmonic phonons and their couplings from density-functional perturbation theory. It leaves out thermal expansion, anharmonicity, defects and all other scattering. The mean is a third of the Hall tensor's trace, and is negative for electrons. Our Hall coefficients missed their lab check, which was fixed beforehand for equal paths. In 15 nonmagnetic compounds at room temperature, two of them silicides and none an aluminide, the main method's differed from the measured ones by a median 59%, with one sign wrong, and 5 of 14 elements' signs were wrong too. For equal times the compounds' differed by 57%, with no sign wrong. With the phonons' own scattering they differed by 39%, with no sign wrong, in the 14 that gave a value. Most of the measurements are of films or were read off figures, and three doubtful ones were left out. Other studies of three of our worst misses, which we looked for only afterwards, differ from those used by up to tenfold and lie nearer to ours, so these figures may overstate our errors up to twofold."], "members": [{"member": "LiAg2Al (Fm-3m)", "note": "In HSE06 the program warned of a possible lower state, with a gap or unpaired spins, though true metals can get that warning too. None was searched for.", "r²SCAN": 0.544, "PBEsol": 0.576, "RPBE": 0.561}, {"member": "LiAg2Ge (Fm-3m)", "note": "In r²SCAN the program warned that its phonons hadn't converged with their meshes.", "r²SCAN": 1.19, "PBEsol": 1.2, "RPBE": 1.47}, {"member": "LiAg2In (Fm-3m)", "note": "In HSE06 the program warned of a possible lower state, with a gap or unpaired spins, though true metals can get that warning too. None was searched for.", "r²SCAN": 0.598, "PBEsol": 0.567, "RPBE": 0.585}], "agreement": {"margin": 0.05, "all methods": {"on_each_member's_sign": {"agree": 3, "disagree": 0}, "on_each_pair's_order": {"agree": 2, "disagree": 0, "too_close_to_tell": 1}}, "PBEsol against r²SCAN": {"on_each_member's_sign": {"agree": 3, "disagree": 0}, "on_each_pair's_order": {"agree": 2, "disagree": 0, "too_close_to_tell": 1}, "mean_difference": 0.00367, "mean_absolute_difference_as_percent_of_the_mean_size": 3.1, "mean_absolute_difference_in_changes_between_members_as_percent_of_their_mean_size": 9.8}, "RPBE against r²SCAN": {"on_each_member's_sign": {"agree": 3, "disagree": 0}, "on_each_pair's_order": {"agree": 2, "disagree": 0, "too_close_to_tell": 1}, "mean_difference": 0.0947, "mean_absolute_difference_as_percent_of_the_mean_size": 13.3, "mean_absolute_difference_in_changes_between_members_as_percent_of_their_mean_size": 45.4}}}, {"quantity": "the transverse magnetoresistance at 295 K, in 10 T and for a path of 10 nm, in %", "methods_and_checks": ["Plane-wave PAW DFT, on perfect crystals at zero pressure, some of which may really be disordered, or stable only at another pressure or temperature. The main method is r²SCAN. Every method takes the main one's 0 K lattice. The transport is semiclassical, and the scattering isn't calculated: all states are assumed to have equal paths. It's a mean over three axes at right angles, and has no lab check."], "members": [{"member": "LiAg2Al (Fm-3m)", "note": "In HSE06 the program warned of a possible lower state, with a gap or unpaired spins, though true metals can get that warning too. None was searched for.", "r²SCAN": 0.53, "PBEsol": 0.53, "LAK": 0.56, "HSE06": 0.56, "r²SCAN with spin–orbit coupling": 0.47}, {"member": "LiAg2Ge (Fm-3m)", "r²SCAN": 0.45, "PBEsol": 0.4, "LAK": 0.54, "HSE06": 0.51, "r²SCAN with spin–orbit coupling": 0.44}, {"member": "LiAg2In (Fm-3m)", "note": "In HSE06 the program warned of a possible lower state, with a gap or unpaired spins, though true metals can get that warning too. None was searched for.", "r²SCAN": 0.83, "PBEsol": 0.8, "LAK": 0.86, "HSE06": 0.87, "r²SCAN with spin–orbit coupling": 0.76}], "agreement": {"margin": 0.01, "all methods": {"on_each_member's_sign": {"agree": 3, "disagree": 0}, "on_each_pair's_order": {"agree": 3, "disagree": 0}}, "PBEsol against r²SCAN": {"on_each_member's_sign": {"agree": 3, "disagree": 0}, "on_each_pair's_order": {"agree": 3, "disagree": 0}, "mean_difference": -0.0267, "mean_absolute_difference_as_percent_of_the_mean_size": 4.4, "mean_absolute_difference_in_changes_between_members_as_percent_of_their_mean_size": 13.2}, "LAK against r²SCAN": {"on_each_member's_sign": {"agree": 3, "disagree": 0}, "on_each_pair's_order": {"agree": 3, "disagree": 0}, "mean_difference": 0.05, "mean_absolute_difference_as_percent_of_the_mean_size": 8.3, "mean_absolute_difference_in_changes_between_members_as_percent_of_their_mean_size": 15.8}, "HSE06 against r²SCAN": {"on_each_member's_sign": {"agree": 3, "disagree": 0}, "on_each_pair's_order": {"agree": 3, "disagree": 0}, "mean_difference": 0.0433, "mean_absolute_difference_as_percent_of_the_mean_size": 7.2, "mean_absolute_difference_in_changes_between_members_as_percent_of_their_mean_size": 7.9}, "r²SCAN with spin–orbit coupling against r²SCAN": {"on_each_member's_sign": {"agree": 3, "disagree": 0}, "on_each_pair's_order": {"agree": 3, "disagree": 0}, "mean_difference": -0.0467, "mean_absolute_difference_as_percent_of_the_mean_size": 7.7, "mean_absolute_difference_in_changes_between_members_as_percent_of_their_mean_size": 15.8}}}]}